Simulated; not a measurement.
{"formula": "LuSBr", "space_group": "Pmmn", "property": "lattice thermal conductivity", "of": {"temperature_K": 300}, "method": {"name": "the phonons' Boltzmann equation with three-phonon, four-phonon and isotope scattering, and wave-like tunnelling between branches, on forces from r²SCAN+rVV10", "program": "The DFT code, phono3py 4.13 and FourPhonon 1.3, with our own scripts for the force constants", "known_error": "In our test of r²SCAN+rVV10 near 300 K on 14 crystals of layers or chains, and none of molecules, it was typically a factor of 1.4 from the measured value, and mostly too high."}, "notes": ["The crystal is taken as perfectly ordered, and any mixing of its elements on one kind of site, as in a solid solution, would usually lower the conductivity, and greatly if their masses differ widely.", "The conductivity is a mean over directions, for the perfect lattice as it is at 0 K, whether or not that survives to this temperature.", "The force constants were fitted to the forces in 156 randomly displaced supercells, with Born charges found by perturbation theory with r²SCAN.", "Across weak bonds the value is the least sure: in three layered crystals, other random supercells moved it by 11 to 24%, and the ratio of the best direction to the worst by up to 37%.", "The strongest bonds set the cubic forces' share, which says little of a loosely held atom.", "The carriers' medians are weighted by the heat that each mode carries, and that of the free path needn't be the product of the other two. These medians follow whichever modes still carry the heat, so more scattering can raise them.", "The carriers' speed along a direction is only its part that way, and the figures that name no direction are of the mean.", "Branches are counted from the lowest at each wavevector.", "The phonons' mesh has 1,989 wavevectors, and a listed mode's share of the heat is that of all its equivalent wavevectors together. The modes nearest Γ also stand for the longer waves that the mesh misses, so their shares, and those of the lowest frequencies, depend on the mesh. The four-phonon rates are sampled at random, so the lifetime and share of a mode that is scattered mostly that way can be far off.", "Tunnelling between branches is in the conductivity, and is left out of the shares of the heat and of the medians.", "The grains' walls are taken to scatter every phonon. The values by axis within one grain have the bulk crystal's tunnelling.", "Wavevectors q are in the reciprocal axes of the conventional cell.", "The remaining notes are on the crystal's structure and ground state.", "The gap in r²SCAN+rVV10 is typically 20 to 30% too narrow, by our tests."], "caution": "The crystal's structure or ground state is in some doubt; see the notes after the results.", "structure": {"origin_choice": 2, "cell": {"a": 3.928, "b": 5.26, "c": 7.991}, "sites": [["Lu", "2a", 0.25, 0.25, 0.1355], ["S", "2b", 0.25, 0.75, 0.0922], ["Br", "2b", 0.25, 0.75, 0.6246]], "relaxed_in": "r²SCAN+rVV10", "starting_structure": "a calculated one from the Materials Project"}, "values": {"conductivity_W_per_m_K": 4.5, "conductivity_by_axis_W_per_m_K": {"a": 7.2, "b": 5.6, "c": 0.7}, "isotopically_pure_conductivity_W_per_m_K": 4.6, "conductivity_in_100_nm_grains_W_per_m_K": 3.1, "conductivity_by_axis_within_one_100_nm_grain_W_per_m_K": {"a": 4.8, "b": 4.1, "c": 0.5}, "frequency_below_which_heat_is_carried_in_100_nm_grains_cm-1": {"50%": 57, "90%": 176}, "percent_of_heat_by_the_lowest_three_branches_in_100_nm_grains": 50, "lattice_thermal_diffusivity_mm2_per_s": 3.2, "isochoric_heat_capacity_MJ_per_m3_K": 1.42, "heat_carriers": {"median_free_path_nm": 27, "median_speed_km_per_s": 1.8, "median_lifetime_ps": 16, "percent_of_heat_capacity_that_carries_half_the_heat": 3.6}, "heat_carriers_along_the_best_direction": {"median_speed_km_per_s": 1.5, "median_lifetime_ps": 18, "percent_of_heat_capacity_that_carries_half_the_heat": 1.9}, "heat_carriers_along_the_worst_direction": {"median_speed_km_per_s": 0.72, "median_lifetime_ps": 20, "percent_of_heat_capacity_that_carries_half_the_heat": 0.84}, "frequency_below_which_heat_is_carried_cm-1": {"50%": 43, "90%": 120}, "percent_of_heat_by_frequency_cm-1": {"0 to 25": 22, "25 to 50": 34, "50 to 75": 16, "75 to 100": 13, "100 to 125": 5, "125 to 150": 2, "150 to 175": 1, "175 to 200": 0, "200 to 225": 1, "225 to 250": 2, "over 250": 4}, "percent_of_heat_by_branch": {"1": 17, "2": 23, "3": 23, "4": 5, "5": 5, "6": 5, "7 to 18": 23}, "modes_that_carry_the_most_heat": [{"branch": 3, "at": "q = (1/17, 0, 0)", "equivalent_wavevectors": 2, "frequency_cm-1": 19, "speed_km_per_s": 3.8, "lifetime_ps": 230, "percent_of_heat": 3.7}, {"branch": 3, "at": "q = (1/17, 1/13, 1/9)", "equivalent_wavevectors": 8, "frequency_cm-1": 29, "speed_km_per_s": 3.6, "lifetime_ps": 44, "percent_of_heat": 1.9}, {"branch": 3, "at": "q = (1/17, 1/13, 0)", "equivalent_wavevectors": 4, "frequency_cm-1": 27, "speed_km_per_s": 3.8, "lifetime_ps": 63, "percent_of_heat": 1.7}, {"branch": 2, "at": "q = (1/17, 0, 0)", "equivalent_wavevectors": 2, "frequency_cm-1": 11, "speed_km_per_s": 2.2, "lifetime_ps": 280, "percent_of_heat": 1.5}, {"branch": 2, "at": "q = (0, 1/13, 0)", "equivalent_wavevectors": 2, "frequency_cm-1": 10, "speed_km_per_s": 2.1, "lifetime_ps": 280, "percent_of_heat": 1.3}, {"branch": 2, "at": "q = (1/17, 1/13, 0)", "equivalent_wavevectors": 4, "frequency_cm-1": 18, "speed_km_per_s": 2.5, "lifetime_ps": 110, "percent_of_heat": 1.3}, {"branch": 3, "at": "q = (1/17, 0, 1/9)", "equivalent_wavevectors": 4, "frequency_cm-1": 21, "speed_km_per_s": 3.5, "lifetime_ps": 58, "percent_of_heat": 1.3}, {"branch": 2, "at": "q = (1/17, 1/13, 1/9)", "equivalent_wavevectors": 8, "frequency_cm-1": 20, "speed_km_per_s": 2.4, "lifetime_ps": 64, "percent_of_heat": 1.2}], "heat_capacity_weighted_anharmonic_linewidth_percent_of_frequency": 1.3, "cubic_forces_at_classical_thermal_displacements_percent_of_harmonic": 19, "four_phonon_percent_of_heat_carrying_phonons_scattering": 18, "tunnelling_percent_of_conductivity": 2}, "ground_state": {"method": "r²SCAN+rVV10", "program": "dft", "energy_above_hull_meV_per_atom": 0, "magnetic_order": "none"}, "notes_on_the_results": {"notes": ["The conductivity would be 32% higher without four-phonon scattering, and 3% lower in the relaxation-time approximation.", "Our own correction for the longest sound waves, which phono3py's mesh samples poorly, gives 8% of the conductivity.", "By the fitted force constants, the lowest optical mode at Γ is 54 cm⁻¹, moving the atoms mostly along b, with 72% of its kinetic energy on Br and 26% on Lu; and the lowest mode of the waves that double the cell, at q = (0, 0, 1/2), is 21 cm⁻¹, moving the atoms mostly along a, with 65% of its kinetic energy on Lu, 23% on Br and 12% on S. Under 40 cm⁻¹ the fit can be off by tens of cm⁻¹, and can hide a weak instability.", "A separate calculation of its harmonic spectrum, by frozen waves, found no imaginary mode at its own wavevectors.", "The remaining notes are on the crystal's structure and ground state.", "Learned potentials relaxed some other structures of this formula and put them higher, and DFT didn't calculate them, so one may still be lower."]}, "run_times": {"this_property": ["Drawing of randomly displaced supercells: 1 s on 4 vCPUs (Intel Xeon).", "r²SCAN+rVV10 single point, 112 runs: from 11 s (18 atoms, 6 k-points) to 27 s (30 atoms, 6 k-points) on 4 vCPUs, summing to 35 min.", "r²SCAN+rVV10 single point, 48 runs: from 8 s (30 atoms, 2×2×2 k-mesh) to 16 s (30 atoms, 8 k-points) on 16 vCPUs, summing to 9.0 min.", "r²SCAN DFPT permittivity and Born charges with their ground state (6 atoms, 48 k-points, further k-points of its own for the field's response): 44 s on 4 vCPUs (AMD EPYC).", "phono3py and FourPhonon, phonon Boltzmann transport with three-phonon scattering and randomly sampled four-phonon processes, after a fit of force constants to given forces (6 atoms, 1,989 three-phonon q-points): 3.6 min on 16 vCPUs (AMD EPYC).", "Together these used 5.7 vCPU-hours."]}}